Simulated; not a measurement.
{"formula": "Ca2Ni2Zn15", "space_group": "R-3m", "property": "electric field gradients and quadrupole couplings", "method": {"name": "r²SCAN", "program": "our DFT code", "known_error": "In our tests on 74 crystals, 83 quadrupole couplings of various elements lay typically 10% from the measured ones, and within 25% four times in five, though small ones can be far off."}, "notes": ["The gradients are for atoms at rest. Vzz is the tensor's principal value of largest size. A coupling is the size of eQVzz/h, for the isotope's tabulated quadrupole moment Q (Stone, IAEA, INDC(NDS)-0833, 2021). A site's number counts its element's sites in the structure's order.", "The gradient at Ni is less sure than the known error says. In our repeats of gradients over 0.3 × 10²¹ V/m² that passed our other checks, our DFT code's and VASP's sizes differed by over a quarter at 17 of 48 sites of Ni and 12 of 44 of Ir, against 4% of all others."], "caution": "Some of these results are doubtful; see the notes after them.", "structure": {"cell": {"a": 8.843, "c": 12.857}, "sites": [["Ca", "6c", 0, 0, 0.3363], ["Ni", "6c", 0, 0, 0.098], ["Zn", "9d", 0.5, 0, 0.5], ["Zn", "18f", 0.2839, 0, 0], ["Zn", "18h", 0.1651, 0.8349, 0.1807]], "relaxed_in": "r²SCAN", "starting_structure": "a calculated one from the Alexandria database"}, "values": {"sites": {"Ca": {"Vzz_1e21_V_per_m2": -0.18, "asymmetry": 0.0, "isotope": "43Ca", "quadrupole_coupling_size_MHz": 0.179, "highest_NQR_line_MHz": 0.038}, "Ni": {"Vzz_1e21_V_per_m2": -1.45, "asymmetry": 0.0, "isotope": "61Ni", "quadrupole_coupling_size_MHz": 5.66, "highest_NQR_line_MHz": 2.83}, "Zn1": {"Vzz_1e21_V_per_m2": 1.75, "asymmetry": 0.84, "Vzz_axis": "at right angles to c", "isotope": "67Zn", "quadrupole_coupling_size_MHz": 5.15, "highest_NQR_line_MHz": 1.4}, "Zn2": {"Vzz_1e21_V_per_m2": -1.97, "asymmetry": 0.18, "Vzz_axis": "at 26° to its shortest bond (to Zn)", "isotope": "67Zn", "quadrupole_coupling_size_MHz": 5.81, "highest_NQR_line_MHz": 1.73}, "Zn3": {"Vzz_1e21_V_per_m2": 1.48, "asymmetry": 0.61, "Vzz_axis": "at 86° to its shortest bond (to Zn)", "isotope": "67Zn", "quadrupole_coupling_size_MHz": 4.37, "highest_NQR_line_MHz": 1.23}}}, "ground_state": {"method": "r²SCAN", "program": "our DFT code", "energy_above_hull_meV_per_atom": 62, "magnetic_order": "none"}, "notes_on_the_results": {"notes": ["At Ca and Ni, a coarser mesh of k-points may change the gradient by up to a quarter, or by 0.04 × 10²¹ V/m² where it is small.", "Where the asymmetry is near 1, Vzz's sign and axis say little."]}, "run_times": {"this_property": ["Our DFT code, r²SCAN single point with electric field gradients, 2 runs (19 atoms): 23 s (704 k-points) and 23 s (400 k-points) on 16 vCPUs (Intel Xeon)."]}}